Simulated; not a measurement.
{"formula": "CuSnVS4", "space_group": "Imma", "property": "electric field gradients and quadrupole couplings", "method": {"name": "r²SCAN", "program": "dft", "known_error": "In our tests on 74 crystals, none a known magnet or with a U, 83 quadrupole couplings lay typically 10% from the measured ones, but small ones can be far off, and in four salts with nearly degenerate d orbitals Fe's Mössbauer splittings were mostly 1.6 to 3 times too large."}, "notes": ["The gradients are for atoms at rest. Vzz is the tensor's principal value of largest size. A coupling is the size of eQVzz/h, for the isotope's tabulated quadrupole moment Q (Stone, IAEA, INDC(NDS)-0833, 2021). A site's number counts its element's sites in the structure's order.", "Spin–orbit coupling is left out, which can move the gradients at and beside Sn. In our tests it moved some heavy elements' by next to nothing, and Bi's in Bi₂Se₃ by over half.", "The gradients are those of the magnetic state, whose order, uneven filling of the orbitals or slight distortion can give a site a gradient or an asymmetry that the structure's symmetry forbids. Where it makes a site's atoms differ, the largest is given. An NQR line leaves out the hyperfine field of that order, which would split it.", "The remaining notes are on the crystal's structure and ground state.", "r²SCAN can give a metal moments that are too large, or that the real one lacks, and can choose the wrong order."], "caution": "Some of these results are doubtful; see the notes after them.", "structure": {"cell": {"a": 7.023, "b": 7.316, "c": 10.385}, "sites": [["Cu", "4e", 0, 0.25, 0.6328], ["Sn", "4a", 0, 0, 0], ["V", "4c", 0.25, 0.25, 0.25], ["S", "8h", 0, 0.0153, 0.2469], ["S", "8i", 0.2461, 0.25, 0.4874]], "relaxed_in": "r²SCAN", "starting_structure": "a calculated one from the Materials Project"}, "values": {"sites": {"Cu": {"Vzz_1e21_V_per_m2": -0.59, "asymmetry": 0.97, "isotope": "63Cu", "quadrupole_coupling_size_MHz": 3.12, "highest_NQR_line_MHz": 1.79}, "Sn": {"Vzz_1e21_V_per_m2": -1.26, "asymmetry": 0.27}, "V": {"Vzz_1e21_V_per_m2": -6.85, "asymmetry": 0.47, "isotope": "51V", "quadrupole_coupling_size_MHz": 8.62, "highest_NQR_line_MHz": 1.8}, "S1": {"Vzz_1e21_V_per_m2": 3.18, "asymmetry": 0.93, "isotope": "33S", "quadrupole_coupling_size_MHz": 5.33, "highest_NQR_line_MHz": 3.03}, "S2": {"Vzz_1e21_V_per_m2": -4.63, "asymmetry": 0.26, "isotope": "33S", "quadrupole_coupling_size_MHz": 7.77, "highest_NQR_line_MHz": 3.93}}}, "ground_state": {"method": "r²SCAN", "program": "dft", "energy_above_hull_meV_per_atom": 0, "magnetic_order": "antiferromagnetic"}, "notes_on_the_results": {"notes": ["At Cu, a coarser mesh of k-points changes the gradient by 21%.", "By Löwdin's projections, Cu's d orbitals hold 9.75 electrons, and dxy + dx²−y² − (dxz + dyz)/2 − dz² is −0.03, with z along the axis of Vzz. These counts move charge from anions to cations, so they compare only between sites with like neighbours, and to about 0.03 electron. A positive imbalance makes Vzz more positive, but uneven p orbitals, which aren't counted, often outweigh it.", "At Sn, V, S1 and S2, a coarser mesh of k-points may change the gradient by up to a quarter, or by 0.04 × 10²¹ V/m² where it is small.", "Where the asymmetry is near 1, Vzz's sign and axis say little.", "The remaining notes are on the crystal's structure and ground state.", "The ground state's bands, in r²SCAN, touch or overlap only slightly, and that functional can close a real gap."]}, "run_times": {"this_property": ["r²SCAN single point with electric field gradients, 2 runs (28 atoms, spin-polarised): 49 s (96 k-points) and 79 s (200 k-points) on 16 vCPUs (AMD EPYC).", "r²SCAN single point (28 atoms, 180 k-points, spin-polarised): 77 s on 16 vCPUs (AMD EPYC).", "Together these used 55 vCPU-minutes."]}}